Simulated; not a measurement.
{"formula": "Ca5(BO3)3F", "space_group": "Cm", "property": "relaxed structure and ground state", "method": {"name": "vdW-DF-cx", "program": "VASP 6.6.1", "in_general": "The crystal is relaxed with density functional theory in VASP, a plane-wave PAW code, using vdW-DF-cx, a nonlocal van der Waals functional, with spin. DFT starts from a learned potential's guess (PET-MAD or PET-OMat) where that lies near the starting structure, and from the starting structure too where the guess goes far. A few collinear magnetic orders are tried wherever a moment survives, and the relaxation keeps the starting symmetry unless such an order lowers it. All this is at 0 K, for perfectly ordered crystals, without zero-point energy, spin–orbit coupling or a Hubbard U. VASP gives the energies, forces and stresses, and our own optimiser moves the atoms and the cell, with the stress corrected for the finite cutoff."}, "values": {"volume_Å3_per_atom": 12.51, "density_g_per_cm3": 2.92, "formation_energy_eV_per_atom": -3.112, "band_gap_eV": 4.44, "least_direct_gap_eV": 4.44, "magnetic_order": "none"}, "structure": {"cell": {"a": 8.116, "b": 16.042, "c": 3.52, "beta": 100.61}, "sites": [["Ca", "2a", 0, 0, 0], ["Ca", "4b", 0.1118, 0.3823, 0.2936], ["Ca", "4b", 0.2351, 0.1785, 0.6366], ["B", "2a", 0.3537, 0, 0.6763], ["B", "4b", 0.4195, 0.304, 0.0507], ["O", "2a", 0.1808, 0, 0.5849], ["O", "4b", 0.0577, 0.1448, 0.0612], ["O", "4b", 0.2629, 0.3268, 0.8469], ["O", "4b", 0.4325, 0.2278, 0.2408], ["O", "4b", 0.4412, 0.0747, 0.7229], ["F", "2a", 0.7945, 0, 0.3933]], "relaxed_in": "vdW-DF-cx", "starting_structure": "a measured one from the Crystallography Open Database", "before_relaxation": {"space_group": "Cm", "cell": {"a": 8.129, "b": 16.051, "c": 3.539, "beta": 100.94}, "sites": [["Ca", "2a", 0, 0, 0], ["Ca", "4b", 0.1125, 0.3825, 0.2958], ["Ca", "4b", 0.2343, 0.1782, 0.6337], ["B", "2a", 0.3556, 0, 0.674], ["B", "4b", 0.42, 0.3043, 0.047], ["O", "2a", 0.1826, 0, 0.581], ["O", "4b", 0.0566, 0.1439, 0.055], ["O", "4b", 0.263, 0.3278, 0.843], ["O", "4b", 0.4359, 0.2293, 0.235], ["O", "4b", 0.444, 0.0737, 0.722], ["F", "2a", 0.7952, 0, 0.388]]}}, "measured": ["Measured at an unlisted temperature: a = 8.129 Å, b = 16.051 Å, c = 3.539 Å and β = 100.94° (Acta Crystallographica C 45, 1861, 1989; COD 2018872). The relaxed volume is 0.6% smaller. In the measured cell, the relaxed fractional coordinates put every atom within 0.04 Å of its measured place."], "notes_on_the_results": {"notes": ["Relaxed Ca₅(BO₃)₃F: space group Cm, 18 atoms in the primitive cell, 12.51 Å³ per atom, 2.92 g/cm³", "Neighbours: Ca1 has 4 O (1 at 2.25, 1 at 2.30 and 2 at 2.37 Å) and 2 F at 2.36 and 2.46 Å [CaO₄F₂ octahedron, angles 81 to 101°]. Ca2 has 5 O at 2.27 to 2.34 Å and 1 F at 2.39 Å [CaO₅F octahedron, angles 80 to 99°]. Ca3 has 8 O (6 at 2.32 to 2.54 and 2 at 2.90 to 3.00 Å). B1 and B2 have 3 O at 1.38 to 1.39 Å. O1 has 1 B at 1.38 Å and 4 Ca (1 at 2.25, 1 at 2.30 and 2 at 2.90 Å). O2, O3 and O5 have 1 B at 1.39 Å and 3 Ca at 2.28 to 2.49 Å. O4 has 1 B at 1.39 Å and 4 Ca (3 at 2.27 to 2.54 and 1 at 3.00 Å). F has 4 Ca (1 at 2.36, 2 at 2.39 and 1 at 2.46 Å). The shortest Ca–B distance is 2.76 Å and Ca–Ca 3.52 Å.", "Formation energy: −3.112 eV per atom, from fcc Ca (space group Fm-3m), α-rhombohedral B (space group R-3m), O₂ molecules and F₂ molecules.", "Magnetism: no moments survive from a start with parallel spins.", "Band gap (vdW-DF-cx): 4.44 eV, direct, at Γ."]}, "run_times": {"this_calculation": ["VASP, vdW-DF-cx single point, 2 runs (18 atoms): 47 s (20 k-points, spin-polarised, light settings) and 2.2 min (84 k-points) on 32 vCPUs.", "The learned potential PET-OMat, finite-difference Hessian to precondition DFT's relaxation (18 atoms): 12 s on 4 vCPUs (AMD EPYC).", "VASP, vdW-DF-cx relaxation (18 atoms, 20 k-points, 3 steps): 83 s on 32 vCPUs (AMD EPYC).", "VASP, vdW-DF-cx single point with band energies (18 atoms, 48 k-points, bands at 109 k-points): 2.7 min on 32 vCPUs (Intel Xeon).", "Together these used 3.8 vCPU-hours."]}}